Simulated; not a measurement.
{"property": "binding of a point defect to a dislocation", "host": "InP", "host_structure": "zinc-blende", "dislocation": "30° Shockley partial", "burgers_vector": "1/6⟨112⟩, 2.41 Å long", "line": "⟨110⟩", "glide_plane": "{111}", "core": "P core", "form": "glide set, with its core atoms paired along the line", "defect": "Ga in place of In", "series": ["Substitutes for In, and its vacancy, at the 30° Shockley partial (P core) in InP, by defect", "Ga in place of In at the dislocations of InP, by dislocation"], "definition": "The defect's energy in the perfect crystal less that at its best place found at the core, each over the same cell without it, so that a positive value means attraction. The defect is defined by the atoms added and removed, and may take any shape. The main value has the Fermi level at the middle of each method's own gap, and on each side the charge that HSE06 makes stable there, among those found. The cores' own bands keep their filling.", "cell": "A periodic cell of 576 atoms, 16.7 Å long along the line, has two straight dislocations of opposite sign, joined by a ribbon of intrinsic stacking fault. Each lies 20 Å from the nearest other, and the cell was strained to cancel its mean stress, except along the line. The two cores are chemically unlike, and can carry opposite charges, which shifts each one's electrostatic potential. One dislocation takes the defect.", "method": "Plane-wave PAW DFT in our DFT code, at 0 K, with no vibrations or spin–orbit coupling. Every run has a cutoff of 330 eV (the middle of its fade, and below the program's default for many elements) and Gaussian smearing of 0.01 eV. r²SCAN relaxed the structures, at its own lattice. The values in HSE06 and a dielectric-dependent r²SCAN hybrid (10.3% exact exchange, which is 1/ε∞ in r²SCAN) are single points on those. Each supercell's energy follows our DFT code's search for lower electronic states, magnetic ones included. The reference is a perfect supercell of 576 atoms with the same length along the line. Forces are under 0.02 eV/Å, at the k-point (¼, ¼, ¼). Charged cells have Kumagai and Oba's correction, with r²SCAN's static permittivity (a mean of 12.7), and the two cells are aligned by the potential at the atoms farthest from the cores. A charge counts only where our own test finds its carriers bound to the defect, and not spread through the cell or along a core. A carrier that only a hybrid's own relaxation would trap is missed.", "search": "At the core the learned potential PET-MAD made 67 relaxations, from unlike sites and from random leaps. At each charge of the main search another learned potential relaxed 47 starts. DFT relaxed 15 structures: the lowest of those and some sites picked for their strain or bonding, and at other charges its own lowest and some with a bond opened. The perfect crystal was searched likewise, with 3 in DFT.", "known_errors": "This kind of calculation missed its small check against measurements. In Si, r²SCAN binds neutral O 44% and neutral B 90% more strongly than measured, and neutral Au 53% more weakly, though measurements average over sites. A weaker check of sites, mostly against images of nitride alloys, passed with 9 of 10: in eight cases in GaN, AlN and diamond (four from one experiment) r²SCAN puts the solute on the observed side of the core, as its size alone would, and in GaN it picks the dislocation that gathers more Al, but not the one that gathers more Mg. Binding energies in other hosts, and the charge levels, are unchecked. In 15 repeats, a cell with 1.8 times the atoms changed r²SCAN's binding by 0.025 eV (3%) on average, and by up to 0.08 eV (20%) for a charged dopant in GaAs. In 5, a longer line changed it by 0.016 eV (1%) on average. In 29 random cases, two searches from different seeds, one twice as wide and neither with exchanges of atoms, gave main values within 0.05 eV in 25. For a vacancy and an interstitial in SiC they differed by 0.6 and 0.7 eV (19 and 66%). In 6 cases the energy at some charge differed by over 0.1 eV, so the other charges and the levels are less sure. On 67 bindings in 14 semiconductors, r²SCAN in VASP differed by 0.024 eV (2%) on average, and at most by 0.18 eV (43%), for Cu in InP. That leaves out five in which VASP ended in another spin state, and those in which it gave no value. In 58 tests of r²SCAN, PBEsol and RPBE on small cells, these settings gave forces within 0.5% of those at 600 eV with the default cores.", "charge": {"at_the_core": 0, "in_the_perfect_crystal": 0}, "binding_energy_eV": {"r²SCAN": 0.15, "HSE06": 0.14, "dielectric-dependent r²SCAN hybrid": 0.15}, "agreement": "All find attraction. They span 0.01 eV, or 7% of their mean size.", "by_charge": {"+2": {"r²SCAN at the core": "changes the other dislocation's bonds, probably by passing carriers to it", "r²SCAN in the perfect crystal": "leaves holes in a band"}, "0": {"r²SCAN at the core": "4 P at 2.36–2.40 Å, 0.0 μB", "r²SCAN in the perfect crystal": "4 P at 2.40–2.41 Å, 0.0 μB", "binding_eV": {"r²SCAN": 0.15, "HSE06": 0.14}}, "−2": {"r²SCAN at the core": "4 P at 2.31–2.47 Å, 0.0 μB, but not stable while the clean core is neutral, so the core itself may hold these carriers", "r²SCAN in the perfect crystal": "leaves electrons in a band"}}, "charge_levels": {"about": "Transitions between the charges that count, in eV above the perfect crystal's valence edge, so with no shallow, hydrogen-like ones. HSE06 has only the charges that r²SCAN makes stable in or near its gap, at the core or in the crystal. The core's are given only within the window in which the clean core stays neutral, as judged by the clean array's bands and by opening a bond to trap two carriers.", "r²SCAN": {"crystal's_gap": 1.03, "in_the_perfect_crystal": "none found", "window": [0.49, 0.99], "at_the_core": "none found", "binding_eV_with_the_Fermi_level_at_the_window's_ends": [0.15, 0.15]}, "HSE06": {"crystal's_gap": 1.36, "in_the_perfect_crystal": "none found", "window": [0.55, 1.29], "at_the_core": "none found", "binding_eV_with_the_Fermi_level_at_the_window's_ends": [0.14, 0.14]}}, "by_place": {"about": "r²SCAN's binding at each unlike place that it relaxed, with the charge 0 there and in the perfect crystal. It leaves out 1 where the defect didn't hold that charge or the other dislocation changed, which may be lower.", "columns": ["x from the core's middle (Å)", "y", "the clean site's volume (% over the crystal's)", "nearest atoms", "binding (eV)"], "rows": [[1.0, -6.4, -2.6, "4 P at 2.36–2.40 Å", 0.15], [5.6, 0.5, -1.6, "4 P at 2.35–2.42 Å", 0.09], [3.4, -3.0, -1.1, "4 P at 2.39–2.41 Å", 0.05], [2.0, 0.5, 0.2, "4 P at 2.37–2.44 Å", 0.04], [-9.3, 10.8, 0.1, "4 P at 2.40–2.41 Å", -0.01, "between the dislocations"], [1.9, 0.5, 9.8, "4 P at 2.39–2.54 Å", -0.23]]}, "structures_in_r²SCAN": {"about": "Of the main states. Atoms are given in Å from the guest, with z along the line, and at the core y normal to {111}. The crystal's nearest neighbours are 2.56 Å apart. A Löwdin charge depends on its basis, and suits only a comparison of the two places.", "clean_core": {"period_ang": 8.35, "in_8.35_ang_of_line": {"rings_of_3_4_5_or_7_atoms": {"5": 3}, "atoms_without_their_four_usual_neighbours": {"P bonded to 3 In and 1 P": 2}}, "shortest_and_longest_bonds_ang": {"In–P": [2.51, 2.68], "P–P": [2.24, 2.24]}, "least_and_greatest_bond_angle_deg": [89, 127]}, "at_the_core": {"ang_from_the_core's_middle": 6.5, "side": "the extra half-plane's (compressed)", "clean_site's_Voronoi_volume_percent_over_the_crystal's": -2.6, "clean_site's_neighbours": {"P": 4}, "electron's_potential_energy_at_the_clean_site_over_the_far_atoms'_eV": 0.01, "nearest_atoms": "4 P at 2.36–2.40 Å", "ang_off_its_site": 0.04, "host_atoms_that_moved_over_0.3_bonds": 0, "Lowdin_charge_e": 0.15, "moment_added_to_the_cell_muB": 0.0, "atoms": ["Ga 0.00 0.00 0.00", "P 0.04 2.35 0.00", "P 1.11 -0.70 1.98", "P -2.28 -0.71 0.11", "P 1.11 -0.70 -2.01", "In 1.18 -3.26 2.04", "In 3.54 0.12 1.93", "In -2.40 -3.26 0.09", "In 1.18 -3.26 -2.12", "In -1.24 3.38 -1.92", "In -3.60 0.07 -1.92", "In -1.20 3.38 1.97", "In -0.06 0.16 -4.13", "In -0.06 0.16 4.13", "In 3.54 0.11 -2.21", "In 2.35 3.45 -0.20", "In -3.59 0.09 2.19"]}, "in_the_perfect_crystal": {"nearest_atoms": "4 P at 2.40–2.41 Å", "ang_off_its_site": 0.0, "host_atoms_that_moved_over_0.3_bonds": 0, "Lowdin_charge_e": 0.15, "moment_added_to_the_cell_muB": 0.0, "relaxation_volume_from_the_cell's_pressure_ang3": -12.1, "atoms": ["Ga 0.00 0.00 0.00", "P 0.00 2.40 0.00", "P -2.27 -0.80 0.00", "P 1.13 -0.80 1.97", "P 1.13 -0.80 -1.97", "In 3.57 0.00 2.06", "In -1.19 3.37 2.07", "In 1.19 -3.37 2.06", "In -1.19 3.37 -2.07", "In -3.57 0.00 2.07", "In 3.57 0.00 -2.06", "In 2.38 3.37 0.00", "In 1.19 -3.37 -2.06", "In -3.57 0.00 -2.07", "In -2.38 -3.37 0.00", "In 0.00 0.00 4.14", "In 0.00 0.00 -4.14"]}}, "run_times": ["r²SCAN relaxation of the host alone in the dipole's cell, with a search for lower electronic states, in our DFT code (576 atoms): 53 s on one H100.", "a search of a defect's sites and shapes, with the learned potential PET-MAD, 2 runs (576 atoms): 143 to 160 s each on 16 vCPUs (Intel Xeon).", "r²SCAN relaxation of the defect in the dipole's cell, with a search for lower electronic states, in our DFT code, 15 runs (576 atoms): 51 to 374 s each on one H100.", "relaxations with a learned potential, and not DFT, 6 runs (576 atoms): 3 to 6 s each on one shared H100.", "r²SCAN relaxation of the host after the guest has left, in the dipole's cell, with a search for lower electronic states, in our DFT code (576 atoms): 80 s on one H100.", "HSE06 single point of the defect in the dipole's cell, with a search for lower electronic states, in our DFT code, 2 runs (576 atoms): 129 to 132 s each on one H100.", "HSE06 single point of the host alone in the dipole's cell, with a search for lower electronic states, in our DFT code (576 atoms): 116 s on one H100.", "r²SCAN relaxation of carriers that the clean core traps, in the dipole's cell, with a search for lower electronic states, in our DFT code, 2 runs (576 atoms): 64 to 370 s each on one H200.", "HSE06 single point of carriers that the clean core traps, in the dipole's cell, with a search for lower electronic states, in our DFT code (576 atoms): 123 s on one H100.", "dielectric-dependent r²SCAN hybrid single point of the defect in the dipole's cell, with a search for lower electronic states, in our DFT code (576 atoms): 160 s on one H100.", "dielectric-dependent r²SCAN hybrid single point of the host alone in the dipole's cell, with a search for lower electronic states, in our DFT code (576 atoms): 146 s on one H200.", "r²SCAN relaxation of the host alone in the perfect supercell, with a search for lower electronic states, in our DFT code (576 atoms): 46 s on one H100.", "r²SCAN relaxation of the defect in the perfect supercell, with a search for lower electronic states, in our DFT code, 3 runs (576 atoms): 48 to 62 s each on one H100.", "HSE06 single point of the defect in the perfect supercell, with a search for lower electronic states, in our DFT code (576 atoms): 122 s on one H100.", "HSE06 single point of the host alone in the perfect supercell, with a search for lower electronic states, in our DFT code (576 atoms): 111 s on one H200.", "dielectric-dependent r²SCAN hybrid single point of the defect in the perfect supercell, with a search for lower electronic states, in our DFT code (576 atoms): 165 s on one H100.", "dielectric-dependent r²SCAN hybrid single point of the host alone in the perfect supercell, with a search for lower electronic states, in our DFT code (576 atoms): 148 s on one H200."]}